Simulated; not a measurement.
{"formula": "Cs3MnBr5", "space_group": "I4/mcm", "property": "band gap", "method": {"name": "HSE06, without phonons or spin–orbit coupling", "program": "dft", "known_error": "We have no test on such salts of divalent manganese, and in our tests on ten ionic halides without moments, to which it gave 4 to 6 eV, HSE06 was 1.1 to 2.6 eV narrower than the measured band gap."}, "notes": ["Excitations within a partly filled d shell can absorb light far below this gap.", "The remaining notes are on the crystal's structure and ground state.", "r²SCAN+U+rVV10 can choose the wrong magnetic order, or give one to a crystal that really has none."], "caution": "The crystal's structure or ground state is in some doubt; see the notes after the results.", "values": {"band_gap_eV": 4.94, "gap_type": "direct", "valence_top_at": "Γ", "conduction_bottom_at": "Γ", "least_direct_gap_eV": 4.94, "sizes_of_the_largest_moments_within_atomic_spheres_μB": {"Mn": 4.41}}, "structure": {"cell": {"a": 9.447, "c": 15.492}, "sites": [["Cs", "4a", 0, 0, 0.25], ["Cs", "8h", 0.1553, 0.6553, 0], ["Mn", "4b", 0, 0.5, 0.25], ["Br", "4c", 0, 0, 0], ["Br", "16l", 0.15, 0.65, 0.3462]], "relaxed_in": "r²SCAN+U+rVV10 (U = 1.7 eV on Mn)", "starting_structure": "a calculated one from the Materials Project"}, "ground_state": {"method": "r²SCAN+U+rVV10", "program": "dft", "energy_above_hull_meV_per_atom": 13, "band_gap_eV": 4.26, "magnetic_order": "ferromagnetic", "kind_of_order_is_decided_in_this_method": false}, "notes_on_the_results": {"notes": ["Both edges belong to the majority spin.", "The remaining notes are on the crystal's structure and ground state.", "The magnetic order is undecided, since the lowest states are too close to rank with confidence.", "The gap depends on the order: in r²SCAN+U+rVV10 and on the same k-points, another state, with opposed spins and no net moment, has a gap that is 0.19 eV wider."]}, "run_times": {"this_property": ["HSE06 single point with band energies (18 atoms, 2×2×2 k-mesh, bands at 1 k-point, spin-polarised): 42 s on 16 vCPUs (AMD EPYC)."]}}